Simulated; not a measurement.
{"formula": "Sc4SnCSb", "space_group": "Cmcm", "property": "Mössbauer parameters", "of": {"nucleus": "121Sb"}, "method": {"name": "r²SCAN", "program": "dft", "known_error": "In our tests its isomer shifts missed 16 measured ones by 0.5 mm/s on average, and its quadrupole couplings missed 83 measured ones of various elements, three of them Sb's, by 10% in the median."}, "notes": ["The parameters are for atoms at rest. Velocities are for the γ ray of 37.13 keV. The coupling is eQVzz, for the ground level's tabulated quadrupole moment Q of −543 mb (Stone, IAEA, INDC(NDS)-0833, 2021).", "The isomer shift is against InSb, from the density at the nucleus by a straight line that is fitted to the measured shifts of 16 sites. In our tests that line put InSb itself at +0.47 mm/s, and not at zero. How well it ranks similar crystals hasn't been tested.", "Spin–orbit coupling is left out, which can move the gradients at and beside Sn and Sb. In our tests it moved some heavy elements' by next to nothing, and Bi's in Bi₂Se₃ by over half."], "structure": {"cell": {"a": 6.301, "b": 14.836, "c": 6.302}, "sites": [["Sc", "4c", 0, 0.0957, 0.25], ["Sc", "4c", 0, 0.4032, 0.25], ["Sc", "8d", 0.25, 0.25, 0], ["Sn", "4c", 0, 0.8944, 0.25], ["C", "4c", 0, 0.2499, 0.25], ["Sb", "4c", 0, 0.6056, 0.25]], "relaxed_in": "r²SCAN", "starting_structure": "a calculated one from the Alexandria database"}, "values": {"sites": {"Sb": {"isomer_shift_mm_per_s": 1.66, "quadrupole_coupling_mm_per_s": 2.56, "Vzz_1e21_V_per_m2": -5.85, "asymmetry": 0.03, "Vzz_axis": "along b (towards a neighbouring Sc)"}}}, "ground_state": {"method": "r²SCAN", "program": "dft", "energy_above_hull_meV_per_atom": 32, "magnetic_order": "none"}, "notes_on_the_results": {"notes": ["By Löwdin's projections, Sb's valence shell holds 1.59 s and 4.09 p electrons, of which the p orbital along the axis of Vzz holds 1.39 electrons, and the two across it 1.35 each on average. These counts move charge from anions to cations, so they compare only between sites with like neighbours, and to about 0.03 electron. In our tests an imbalance of under 0.2 electron followed the gradient poorly. In a few test crystals an s electron was worth about −19 mm/s of shift, and a p electron +1."]}, "run_times": {"this_property": ["r²SCAN single point with electric field gradients, 2 runs (14 atoms): 9 s (288 k-points) and 24 s (600 k-points) on 16 vCPUs (AMD EPYC).", "r²SCAN single point (14 atoms, 288 k-points): 15 s on 16 vCPUs (AMD EPYC).", "Together these used 13 vCPU-minutes."]}}